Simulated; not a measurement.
{"formula": "Rb2CrI5", "space_group": "Cm", "property": "relaxed structure and formation energy", "method": {"name": "r²SCAN+U+rVV10 (U = 1 eV on Cr)", "program": "our DFT code", "known_error": "On oxides and halides with a U in our tests, it missed measured formation enthalpies by 0.03 eV per atom and volumes by 2% on average. Its competing phases and elements may have used any of our builds. Put on one zero, their energies agreed within 0.13 meV per atom in nine of ten, but about one magnetic run in fifty ended in another state."}, "notes": ["A learned potential took the relaxation's first steps, and DFT finished it. No distortion of lower symmetry was looked for, except any that an order of spins or orbitals brings, so the crystal may be unstable against one.", "The values with spin–orbit coupling rest on a further run, with no atom moved and the spins started along c. All the others leave it out. In our tests on six compounds, our DFT code and VASP differed by 0.01 eV per atom on average in the coupling's effect on the formation energy.", "The hull is built from a list of measured and predicted phases of these elements, in the same method. Most of those were relaxed by a learned potential and then loosely by DFT, which in a few left the potential's cell as it was.", "The energies of the metals with a U, and of O₂, F₂ and Cl₂, each have a shift that is fitted to measured formation enthalpies.", "A label such as I1 counts that element's sites, in the structure's order.", "The formation energy is relative to bcc Rb, Cr's fitted energy and solid I₂.", "Our list of phases has no other structure of this formula, so none was compared.", "Its gap is called direct or indirect in the zone of the magnetic cell, which is twice as large as the crystal's primitive cell and folds its bands.", "In our tests on five chlorides and bromides, the gap in r²SCAN with a U was up to 1.5 eV too narrow.", "With spin–orbit coupling a gap in r²SCAN+U+rVV10 is usually too narrow, so it needn't be nearer the real one than the gap without.", "r²SCAN+U+rVV10 can choose the wrong magnetic order, or give one to a crystal that really has none."], "caution": "Some of these results are doubtful; see the notes after them.", "structure": {"cell": {"a": 10.1, "b": 11.766, "c": 7.667, "beta": 130.27}, "sites": [["Rb", "4b", 0, 0.2396, 0], ["Cr", "2a", 0.4676, 0, 0.4947], ["I", "2a", 0.1942, 0, 0.4596], ["I", "2a", 0.2915, 0, 0.0382], ["I", "2a", 0.7092, 0, 0.9576], ["I", "4b", 0.002, 0.271, 0.4997]], "relaxed_in": "r²SCAN+U+rVV10 (U = 1 eV on Cr)", "before_relaxation": {"source": "a calculated one from the Alexandria database", "space_group": "Cm", "cell": {"a": 10.267, "b": 12.08, "c": 7.894, "beta": 130.11}, "sites": [["Rb", "4b", 0, 0.245, 0], ["Cr", "2a", 0.4622, 0, 0.4939], ["I", "2a", 0.203, 0, 0.4792], ["I", "2a", 0.2862, 0, 0.05], ["I", "2a", 0.7137, 0, 0.9409], ["I", "4b", 0.001, 0.2773, 0.4969]]}}, "values": {"formation_energy_eV_per_atom": -1.073, "energy_above_hull_meV_per_atom": 65, "band_gap_eV": 0.84, "gap_is_direct": false, "least_direct_gap_eV": 1.0, "density_g_per_cm3": 4.1, "volume_Å3_per_atom": 43.44, "magnetic_order": "antiferromagnetic", "kind_of_order_is_decided_in_this_method": true, "net_moment_μB_per_formula_unit": 0.0, "formation_energy_with_spin_orbit_eV_per_atom": -1.062, "band_gap_with_spin_orbit_eV": 0.61, "dimensions_of_bonding": 3, "is_polar": true, "nearest_neighbours_Å": {"Cr–I": 2.6, "Rb–I": 3.84}, "neighbours": {"Rb": "10 I (9 at 3.84 to 3.95 and 1 at 4.42 Å)", "Cr": "5 I (1 at 2.60 and 4 at 2.71 Å) [CrI₅ square pyramid]", "I1": "1 Cr at 2.60 Å and 4 Rb (2 at 3.91 and 2 at 4.42 Å)", "I2": "1 Cr at 2.71 Å and 4 Rb (2 at 3.84 and 2 at 3.95 Å)", "I3": "1 Cr at 2.71 Å and 4 Rb (2 at 3.85 and 2 at 3.93 Å)", "I4": "1 Cr at 2.71 Å and 4 Rb at 3.84 to 3.91 Å"}, "lowest_mixture_of_other_formulas": [{"formula": "CrI3", "space_group": "P3_112", "share_of_atoms": 0.5, "formation_energy_eV_per_atom": -0.566, "structure_is_from": "the Materials Project"}, {"formula": "RbI", "space_group": "Fm-3m", "share_of_atoms": 0.5, "formation_energy_eV_per_atom": -1.71, "structure_is_from": "the Materials Project"}], "energy_above_that_mixture_meV_per_atom": 65}, "notes_on_the_results": {"notes": ["In its magnetic order, a distortion strains the crystal by up to 0.2% and shifts atoms by up to 0.04 Å, which is averaged out in the structure that is given.", "Occupations of the d shells' natural orbitals, out of 1 for each spin, with U = 1 eV on Cr: Cr, majority 0.99 × 3, 0.53, 0.52 and minority 0.26, 0.18, 0.08, 0.07, 0.06."]}, "run_times": {"relaxation_and_ground_state": ["The learned potential PET-OMat, first guess at the structure, which DFT may not use (8 atoms): 9 s on 4 vCPUs (AMD EPYC).", "Our DFT code, r²SCAN+U+rVV10 single point, 5 runs (8 atoms, spin-polarised): from 26 s to 43 s (both of those: 48 k-points, light settings) on 4 vCPUs (Intel Xeon), summing to 2.7 min.", "Our DFT code, r²SCAN+U+rVV10 single point, 6 runs (spin-polarised): from 9 s to 22 s (both of those: 16 atoms, 24 k-points, light settings) on 16 vCPUs (Intel Xeon), summing to 95 s.", "Our DFT code, r²SCAN+U+rVV10 relaxation, 4 runs (spin-polarised): from 33 s (8 atoms, 5×5×5 k-mesh, 2 steps) to 82 s (16 atoms, 64 k-points, 5 steps) on 16 vCPUs (Intel Xeon), summing to 3.7 min.", "Our DFT code, r²SCAN+U+rVV10 single point with band energies, 4 runs (16 atoms, spin-polarised): from 45 s (18 k-points, bands at 12 k-points) to 3.0 min (64 k-points, bands at 105 k-points) on 16 vCPUs (Intel Xeon), summing to 7.9 min.", "Our DFT code, r²SCAN+U+rVV10+SOC single point with band energies, 2 runs (16 atoms, 18 k-points): 58 s (bands at 12 k-points) and 2.2 min (with a search for the band edges over many further k-points) on 16 vCPUs (Intel Xeon).", "Together these used 4.5 vCPU-hours."]}}